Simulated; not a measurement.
{"formula": "BaIn2", "space_group": "Imma", "property": "Raman spectrum", "method": {"name": "harmonic modes at Γ, from force constants by perturbation theory in r²SCAN", "program": "The DFT code, with our own scripts for the modes and their symmetries", "known_error": "In our tests on 8 metals, half of 23 measured Raman lines were met within 2.1%, but three were 13 to 15% off."}, "notes": ["The lines' areas aren't calculated.", "The k-points can move a metal's low modes far: in our tests a denser mesh raised one by half in one metal, and made a large imaginary one real in another."], "caution": "Some of these results are doubtful; see the notes after them.", "structure": {"cell": {"a": 5.28, "b": 8.61, "c": 8.606}, "sites": [["Ba", "4e", 0, 0.25, 0.0479], ["In", "8h", 0, 0.0686, 0.6609]], "relaxed_in": "r²SCAN", "starting_structure": "a calculated one from the Materials Project"}, "values": {"lines_allowed_by_symmetry": 9, "strongest_line_cm-1": null, "strongest_line_percent_of_area": null, "strongest_line_efficiency_1e-9_per_cm_per_sr": null, "total_efficiency_1e-9_per_cm_per_sr": null, "lines": [{"frequency_cm-1": 62, "symmetry": "B3g", "kinetic_energy_and_motion": "In 70%, Ba 30%"}, {"frequency_cm-1": 63, "symmetry": "Ag", "kinetic_energy_and_motion": "Ba 79%, In 21%"}, {"frequency_cm-1": 73, "symmetry": "B1g", "kinetic_energy_and_motion": "In 100%"}, {"frequency_cm-1": 75, "symmetry": "B2g", "kinetic_energy_and_motion": "Ba 92%"}, {"frequency_cm-1": 82, "symmetry": "B3g", "kinetic_energy_and_motion": "In 50%, Ba 50%"}, {"frequency_cm-1": 113, "symmetry": "Ag", "kinetic_energy_and_motion": "In 80%, Ba 20%"}, {"frequency_cm-1": 119, "symmetry": "B3g", "kinetic_energy_and_motion": "In 79%, Ba 21%"}, {"frequency_cm-1": 136, "symmetry": "Ag", "kinetic_energy_and_motion": "In 99%"}, {"frequency_cm-1": 137, "symmetry": "B2g", "kinetic_energy_and_motion": "In 92%"}], "optical_modes_by_where_symmetry_allows_them": {"Raman": "3Ag + B1g + 2B2g + 3B3g", "infrared": "2B1u + 2B2u + B3u", "neither Raman nor infrared": "Au"}}, "ground_state": {"method": "r²SCAN", "program": "dft", "energy_above_hull_meV_per_atom": 0, "magnetic_order": "none"}, "notes_on_the_results": {"notes": ["In r²SCAN the crystal has no gap, so any laser would be in resonance.", "A separate calculation of its harmonic spectrum, by frozen waves, found no imaginary mode at its own wavevectors.", "The remaining notes are on the crystal's structure and ground state.", "Learned potentials relaxed some other structures of this formula and put them higher, and DFT didn't calculate them, so one may still be lower."]}, "run_times": {"this_property": ["r²SCAN DFPT Γ-point phonons with their ground state (6 atoms, 500 k-points): 6.7 min on 16 vCPUs (Intel Xeon)."]}}